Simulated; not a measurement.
{"formula": "Mg2CrTaO6", "space_group": "P2_1/m", "property": "refractive index and optical absorption", "method": {"name": "r²SCAN+U by independent particles, moved to HSE06's gap, without excitons, local fields, phonons or spin–orbit coupling", "program": "dft", "known_error": "We have no test on magnets, and in our tests on 54 other crystals with direct gaps over 1.2 eV, it missed the refractive index measured below the gap by 3% on average."}, "notes": ["In a magnet one shift for all transitions is crude, and those within an ion's own shell, which colour many such crystals, are missing.", "The onsets share the error of HSE06's gap. In our tests on 44 magnetic insulators of 3d metals, HSE06 missed the measured gap, mostly an edge of absorption, by 0.7 eV on average, and was usually too wide.", "The remaining notes are on the crystal's structure and ground state.", "In our tests on oxides, the gap in r²SCAN with a U missed measured ones by 0.5 eV on average, and was about as often too wide as too narrow.", "r²SCAN+U can choose the wrong magnetic order, or give one to a crystal that really has none."], "structure": {"cell": {"a": 5.109, "b": 7.505, "c": 5.321, "beta": 90.26}, "sites": [["Mg", "2e", 0.0126, 0.25, 0.4315], ["Mg", "2e", 0.4978, 0.25, 0.9592], ["Cr", "2a", 0, 0, 0], ["Ta", "2d", 0.5, 0, 0.5], ["O", "2e", 0.6313, 0.25, 0.5623], ["O", "2e", 0.8724, 0.25, 0.069], ["O", "4f", 0.1825, 0.067, 0.6822], ["O", "4f", 0.3227, 0.0675, 0.1876]], "relaxed_in": "r²SCAN+U (U = 1 eV on Cr)", "starting_structure": "a calculated one from the Alexandria database"}, "values": {"refractive_index_at_long_wavelengths": 2.05, "electronic_permittivity": 4.22, "refractive_index_at_589_nm": 2.1, "refractive_index_at_589_nm_by_polarisation": {"along b": 2.08, "at 33° from a": 2.1, "at 32° from c": 2.12}, "birefringence_at_long_wavelengths": 0.038, "birefringence_at_589_nm": 0.042, "abbe_number": 31, "onset_of_direct_absorption_at_1_per_μm_eV": 4.6, "onset_above_band_gap_eV": 0.66, "onset_of_direct_absorption_at_10_per_μm_eV": 4.8, "direct_absorption_at_589_nm_per_μm": 0, "efficiency_of_an_ideal_solar_cell_0.5_μm_thick_by_direct_absorption_percent": 0.0}, "ground_state": {"method": "r²SCAN+U", "program": "dft", "energy_above_hull_meV_per_atom": 101, "magnetic_order": "antiferromagnetic"}, "notes_on_the_results": {"notes": ["Every transition is moved up by 1.41 eV, which makes the least direct gap 3.94 eV, as in HSE06. That is also its band gap.", "The transition across r²SCAN+U's least direct gap is forbidden or nearly so: its Kane energy 2|p|²/m is under 0.01 eV. The first transition at that point whose mean Kane energy is 1 eV or more lies 1.62 eV higher.", "Direct absorption that is under 1 per μm, but can still matter in a thick piece, begins at the least direct gap of 3.94 eV.", "Some polarisation reaches 1 per μm at 4.42 eV, and at 4.67 eV all of them do, a spread of 0.24 eV. The first polarisation lies at 15° from c and the last at 24° from a, 81° apart.", "Up to 11 eV, the mean ε₂, smoothed by 0.1 eV, has a peak of 6.6 at 7.4 eV."]}, "run_times": {"this_property": ["HSE06 single point with band energies (40 atoms, 16 k-points, bands at 4 k-points, spin-polarised): 81 s on 16 vCPUs (AMD EPYC).", "r²SCAN+U single point with independent-particle optics (40 atoms, 96 k-points, 48-point k-mesh for the optics, 304 bands, k·p interpolation between the k-points, spin-polarised): 2.5 min on 16 vCPUs (AMD EPYC).", "r²SCAN+U single point with independent-particle optics (40 atoms, 96 k-points, 1 k-point for the optics, 97 empty bands, spin-polarised): 87 s on 16 vCPUs (AMD EPYC).", "Together these used 85 vCPU-minutes."]}}